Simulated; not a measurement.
{"step": "CF2O* → CFO* + F*", "face": "Ru(0001)", "about": "Part of a network of reactions for the thermal atomic layer deposition of Ru on itself. The slab was cut from the crystal at rev-vdW-DF2's lattice (a = 2.711, c = 4.276 Å), and is 6.4 Å thick, with its lowest 50% of atoms held. In rev-vdW-DF2's tests of this slab with Cl, CO and an adatom, a finer k-mesh than the energies' moved an energy of adsorption by up to 0.01 eV (0.5%), a wider cell (where the site was the same) by 0.01 eV (0.6%), and more held layers by 0.07 eV (3.3%), where the percentages are of those energies' mean size.", "method": "Plane-wave PAW DFT in our DFT code. rev-vdW-DF2 made the structures and vibrations, from starts that learned potentials proposed, and r²SCAN+rVV10, optB88-vdW and RPBE are single points on those structures. optB88-vdW is close kin to rev-vdW-DF2, so their agreement shows little, and RPBE has no dispersion, so it binds large fragments too weakly. A star marks what is adsorbed. Each fragment is alone in its cell on a clean face, where a film that grows is crowded and rough. Energies are electronic, with no zero-point energy unless they say so. The slab is Ru64, with its lowest 32 atoms held, in a cell of 1.02 nm² by 22.5 Å, with a dipole correction. Its k-mesh is 2×2 shifted for structures and 3×3 shifted for energies, which are extrapolated from a Gaussian smearing of 0.2 eV. Each energy had a search for lower electronic states. rev-vdW-DF2's also tested for a magnet, and the other methods have spin only where it found one. Wavenumbers are with the slab held still, so by the reduced mass the stretch of a bond to one of its atoms is too low, by up to about half where that atom is much the lighter. Reactants and products are each at their lowest found, and apart, from runs that aren't among those timed here. Free molecules and solids were relaxed in rev-vdW-DF2 too, in cells and meshes of their own, and each method has one cutoff for them and the slab. Atoms count as bonded within 1.22 times the sum of their covalent radii plus 0.1 Å, and hollows of different stacking aren't told apart.", "search": "The learned potential PET-MAD began 18 scans and 40 guesses with the bonds half made, and refined the lowest, which it also tried at 24 other places. Another learned potential climbed from 32 copies of the lowest tops. DFT tried 2 of the lowest paths, and a lower one may exist. Moves between sites and conformers are taken to be faster than the step. One calculator jumped between all these structures, which is the likely cause of any warning on its trajectory's energy.", "known_errors": ["Against 15 barriers of small molecules on Ru, Rh, Ir and NiAl, derived from measurements (three are those of functionals that match molecular beams, one of them RPBE), the mean absolute error was 0.41 eV (46% of the mean size) in rev-vdW-DF2, 0.50 (55%) in r²SCAN+rVV10, 0.35 (39%) in optB88-vdW and 0.16 (18%) in RPBE. On average rev-vdW-DF2 put the 7 from the gas 0.56 eV (77%) too low, the 5 splittings on the surface 0.29 eV (31%) too low and the 3 recombinations 0.28 eV (22%) too high. In rev-vdW-DF2, 29 differences between them of over 0.2 eV (0.87 on average) were 58% off, and 86% had the right sign. So rev-vdW-DF2 missed our pass mark (0.2 eV and 25%, with differences under 50% off and 85% right in sign). RPBE met it. Trends between faces are barely tested. No measured case had a halogen, a precursor or a large ligand, or was on Mo or a silicide.", "A random 162 steps were searched again on PET-MAD alone, about three times as hard and from another seed. In rev-vdW-DF2 its top was over 0.1 eV lower (about 14% of a typical barrier) in 24, and that much higher in 11. Only 10 of the lower ones were converged saddles that lead to the products, and those were at most 0.5 eV lower.", "As a test of the program alone, VASP made r²SCAN+rVV10 single points on the same structures for 1099 steps of smaller fragments without spin. Its barriers differed from our DFT code's by a mean 0.004 eV (0.6% of their mean size), and by at most 0.03."], "outcome": "The top is a saddle that was converged on DFT's forces, with a negative curvature along its mode. DFT relaxations from its two sides gave the structures before and after it. Those could stop at 0.05 eV/Å, so either may be a shelf and no true minimum.", "top_above_the_reactants_eV": {"rev-vdW-DF2": 0.07, "r²SCAN+rVV10": 0.05, "optB88-vdW": 0.06, "RPBE": 0.1, "range": "0.05 eV, of values near zero (0.02 eV without RPBE)"}, "top_above_the_free_molecule_eV": {"rev-vdW-DF2": -0.81, "r²SCAN+rVV10": -1.07, "optB88-vdW": -0.85, "RPBE": 0.11, "range": "1.18 eV, 166% of their mean size (0.26 eV without RPBE)", "signs": "differ, but only by RPBE's"}, "reaction_energy_eV": {"rev-vdW-DF2": -0.89, "r²SCAN+rVV10": -0.98, "optB88-vdW": -0.93, "RPBE": -0.93, "range": "0.09 eV, 10% of their mean size (0.09 eV without RPBE)", "signs": "agree"}, "rates": {"about": "By transition-state theory, at kT/h over the highest in free energy of the top and the two sides, with no tunnelling, diffusion or count of equivalent paths. Where two fragments meet, a constant is per site, and is to be multiplied by both coverages. The adsorbate's atoms vibrate harmonically on a rigid slab, with imaginary modes and those under 50 cm⁻¹ raised to that, which understates the entropy of what is loosely bound.", "°C": [200, 300, 400], "forward": {"rev-vdW-DF2_zero_point_change_to_the_top_eV": -0.02, "rev-vdW-DF2_prefactor_over_the_top_at_300_°C_per_s": "2.3e+12", "log10_rate_constant_per_s": {"rev-vdW-DF2": [11.8, 11.9, 12.0], "r²SCAN+rVV10": [12.0, 12.1, 12.1], "optB88-vdW": [11.9, 12.0, 12.0], "RPBE": [11.5, 11.7, 11.8], "range": [0.5, 0.4, 0.3], "range_without_RPBE": [0.2, 0.2, 0.1]}}, "backward": {"rev-vdW-DF2_zero_point_change_to_the_top_eV": 0.01, "rev-vdW-DF2_prefactor_over_the_top_at_300_°C_per_s": "3.9e+11", "log10_rate_constant_per_s": {"rev-vdW-DF2": [1.3, 3.0, 4.3], "r²SCAN+rVV10": [0.6, 2.4, 3.8], "optB88-vdW": [0.9, 2.7, 4.0], "RPBE": [0.5, 2.4, 3.8], "range": [0.8, 0.6, 0.5], "range_without_RPBE": [0.7, 0.6, 0.5]}}, "from_the_gas": {"about": "Of an ideal gas that is trapped at every collision, and then either leaves or takes this step, on 15 sites a nm².", "collisions_per_site_and_s_at_10_Pa": [9900.0, 9000.0, 8300.0], "log10_chance_per_collision": {"rev-vdW-DF2": [0.0, 0.0, 0.0], "r²SCAN+rVV10": [0.0, 0.0, 0.0], "optB88-vdW": [0.0, 0.0, 0.0], "RPBE": [-6.0, -5.7, -5.5], "range": [6.0, 5.7, 5.5], "range_without_RPBE": [0.0, 0.0, 0.0]}}}, "in_rev-vdW-DF2": {"apart": {"CF2O*": "O to 2 Ru; C to 1 Ru", "F*": "F to 3 Ru", "CFO*": "O to 1 Ru; C to 1 Ru"}, "along_the_path": {"before": {"eV_against_the_top_on_the_structures_mesh": -0.05, "parting_C2–F3_Å": 1.39, "bonded": "O to 2 Ru; C to 1 Ru"}, "top": {"eV_against_the_top_on_the_structures_mesh": 0.0, "parting_C2–F3_Å": 1.5, "bonded": "O to 1 Ru; C to 1 Ru"}, "after": {"eV_against_the_top_on_the_structures_mesh": -0.95, "parting_C2–F3_Å": 3.88, "bonded": "O to 1 Ru; C to 1 Ru; F to 3 Ru"}}, "at_the_top": {"bonds_to_the_slab_Å": {"O1–Ru(s)": [2.13], "C2–Ru(s)": [2.08]}, "own_bonds_Å": {"O1–C2": 1.35, "C2–F3": 1.5, "C2–F4": 1.36}, "bader_charge_e": -0.85, "bader_charges_e": {"O1": -1.01, "C2": 1.37, "F3": -0.59, "F4": -0.63}, "work_function_eV": {"clean": 5.3, "with_it": 5.73}, "d_band_centre_of_the_bonded_atoms_when_clean_eV": -1.46, "largest_move_of_a_slab_atom_Å": 0.06, "wavenumbers_cm-1": "50i 100 140 199 214 337 427 464 636 718 1002 1059", "structure_Å": "O1 0.00 0.00 1.83; C2 1.21 0.59 1.90; F3 2.21 -0.47 2.26; F4 1.28 1.43 2.97; Ru(s) 0.21 -1.06 -0.01; Ru(s) 1.62 1.28 -0.01"}}, "notes": ["No barrier was sought between the gas and its adsorbed state."], "run_times": ["a search for a fragment's poses with the learned potential PET-MAD (68 atoms): 452 s on 16 vCPUs (AMD EPYC).", "a search for a step's saddles with the learned potential PET-MAD (68 atoms): 1,121 s on 16 vCPUs (AMD EPYC).", "rev-vdW-DF2 search for a saddle and its ends in our DFT code, with the learned potential PET-MAD choosing the steps, 2 runs (68 atoms): 531 to 668 s each on 16 vCPUs (AMD EPYC).", "rev-vdW-DF2 relaxation of a slab in our DFT code (64 atoms): 29 s on 16 vCPUs (AMD EPYC).", "rev-vdW-DF2 single point on a slab in our DFT code, with a search for lower electronic states, 3 runs (64 to 68 atoms): 16 to 310 s each on 16 vCPUs (AMD EPYC).", "r²SCAN+rVV10 single point on a slab in our DFT code, with a search for lower electronic states, 2 runs (64 to 68 atoms): 130 to 170 s each on 16 vCPUs (AMD EPYC).", "optB88-vdW single point on a slab in our DFT code, with a search for lower electronic states, 2 runs (64 to 68 atoms): 32 to 56 s each on 16 vCPUs (AMD EPYC).", "RPBE single point on a slab in our DFT code, with a search for lower electronic states, 2 runs (64 to 68 atoms): 24 to 37 s each on 16 vCPUs (AMD EPYC).", "searches for saddles and their ends with a learned potential, and not DFT (68 atoms): 15 s on one shared H100.", "rev-vdW-DF2 force constants of an adsorbate by finite differences in our DFT code (68 atoms): 482 s on 16 vCPUs (AMD EPYC)."]}